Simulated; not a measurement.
{"formula": "BaLaAuTeSe2", "space_group": "Cmcm", "property": "self-trapping of a carrier as a small polaron", "of": {"carrier": "electron"}, "method": {"name": "r²SCAN+rVV10 supercell at one k-point, searched from several distortions in PBEsol, with the carrier's self-interaction avoided by taking its energy from an orbital of the distorted, neutral cell and its forces from a run with a twentieth of it", "program": "VASP 6.6.1, with our DFT code for the permittivities", "known_error": "In 34 cases in oxides and halides, of which only three were free holes, it agreed with measurement on whether a carrier traps itself."}, "notes": ["Only a few of the crystal's bonds and sites were distorted, so a trap elsewhere isn't ruled out.", "The values leave out spin–orbit coupling.", "The remaining notes are on the crystal's structure and ground state.", "The gap in r²SCAN+rVV10 is typically 20 to 30% too narrow, by our tests."], "structure": {"cell": {"a": 4.371, "b": 14.642, "c": 11.563}, "sites": [["Ba", "4c", 0, 0.2272, 0.25], ["La", "4a", 0, 0, 0], ["Au", "4c", 0, 0.5272, 0.25], ["Te", "4c", 0, 0.9084, 0.25], ["Se", "8f", 0, 0.3656, 0.5664]], "relaxed_in": "r²SCAN+rVV10", "starting_structure": "a calculated one from the Open Quantum Materials Database"}, "values": {"trapping_energy_eV": 0.0}, "ground_state": {"method": "r²SCAN+rVV10", "program": "our DFT code", "energy_above_hull_meV_per_atom": 62, "magnetic_order": "none"}, "notes_on_the_results": {"notes": ["The supercell has 48 atoms, and its images lie 9.8 Å apart. In that cell, at one mean-value k-point, away from Γ, VASP relaxed two starting distortions with PBEsol, in which none bound the electron, and then the likeliest of them with r²SCAN+rVV10. In r²SCAN+rVV10, at that k-point, the undistorted cell's lowest empty orbital is 47% on La, 29% on Ba, 11% on Se and 10% on Au, counting only what lies within spheres about the atoms, which would miss much of it if it is s-like.", "No self-trapped electron was found. From the likeliest starting structure it spread too far to count as localised in both functionals, even when the forces that it exerts on the atoms were artificially increased. So the trapping energy is given as 0. A large polaron, wider than the cell, isn't ruled out.", "A starting distortion around a single atom was calculated for La and Ba, and for no other element. Much of the conduction-band bottom lies on La, whose 4f levels r²SCAN+rVV10 puts too low, so the result is less certain than usual."]}, "run_times": {"this_property": ["Our DFT code, r²SCAN single point, 2 runs (12 atoms): 12 s (24 k-points) and 22 s (120 k-points) on 4 vCPUs (AMD EPYC).", "Our DFT code, r²SCAN single point with band energies (12 atoms, 24 k-points, bands at 57 k-points): 11 s on 16 vCPUs (AMD EPYC).", "Our DFT code, r²SCAN single point with band energies (12 atoms, 24 k-points, bands at 12 k-points): 21 s on 4 vCPUs (AMD EPYC).", "Our DFT code, r²SCAN DFPT Γ-point phonons, permittivity and Born charges with their ground state (12 atoms, 80 k-points, further k-points of its own for the field's response): 1.8 min on 16 vCPUs (AMD EPYC)."]}}